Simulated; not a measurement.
{"formula": "C15H17NO2", "space_group": "P-1", "property": "orbital make-up of the electronic states", "method": {"name": "r²SCAN+rVV10, with Löwdin's projections of the states", "program": "our DFT code", "known_error": "In our tests on 61 crystals, our DFT code and VASP agreed within 0.05 eV on a centre and 1 point on a share nine times in ten, but another choice of orbitals often changes a share by 10 to 60% of itself, and typically moves a centre by 0.1 eV, or by 0.3 for an early metal's d and 0.7 for a metal's p."}, "notes": ["Our DFT code projects the states on free atoms' orbitals, made orthogonal by Löwdin's method, and our own script averages over energy, so counts and shares are approximate.", "A shell's centre is the mean energy of the middle 80% of its filled states, over all its element's atoms, and its marks are the means around their 10% and 90% points. Its count includes its share of the bonds, so a formally empty shell has one too.", "Energies are from the valence-band top, and states are counted down to −12 eV. A shell may have gaps between its marks, so its centre is a mean and needn't be a level. Weight in a distant band can pull a mark far out, and the centre too.", "The shares of the highest filled and the lowest empty state are means over any states that are degenerate with them. Those within 0.3 eV can differ, since a flatter band nearby can outweigh that state.", "The rest of the states lies in shells that aren't named, such as most elements' outer s, or in no orbital, as between the atoms.", "The remaining notes are on the crystal's structure and ground state.", "In a crystal of molecules, the gap in r²SCAN+rVV10 was typically 35 to 45% narrower than by G₀W₀ in our tests."], "caution": "Some of these results are doubtful; see the notes after them.", "structure": {"cell": {"a": 7.172, "b": 7.13, "c": 13.165, "alpha": 92.18, "beta": 90.79, "gamma": 117.46}, "sites": [["C", "2i", 0.0529, 0.2329, 0.4127], ["C", "2i", 0.0999, 0.4875, 0.639], ["C", "2i", 0.1634, 0.83, 0.5723], ["C", "2i", 0.1808, 0.4254, 0.3757], ["C", "2i", 0.1841, 0.3394, 0.6674], ["C", "2i", 0.2161, 0.8776, 0.8816], ["C", "2i", 0.2207, 0.9982, 0.0648], ["C", "2i", 0.2244, 0.8501, 0.9935], ["C", "2i", 0.2295, 0.9718, 0.1687], ["C", "2i", 0.2331, 0.6795, 0.6007], ["C", "2i", 0.2386, 0.6753, 0.0296], ["C", "2i", 0.2418, 0.7959, 0.2039], ["C", "2i", 0.2463, 0.6478, 0.133], ["C", "2i", 0.2596, 0.7718, 0.316], ["C", "2i", 0.301, 0.4009, 0.7712], ["H", "2i", 0.0603, 0.1765, 0.6668], ["H", "2i", 0.1382, 0.9732, 0.8644], ["H", "2i", 0.1216, 0.134, 0.4373], ["H", "2i", 0.1925, 0.382, 0.8319], ["H", "2i", 0.2094, 0.1352, 0.0384], ["H", "2i", 0.1339, 0.725, 0.8394], ["H", "2i", 0.2257, 0.0882, 0.2233], ["H", "2i", 0.2402, 0.8934, 0.36], ["H", "2i", 0.2419, 0.5583, 0.9756], ["H", "2i", 0.2553, 0.5094, 0.159], ["H", "2i", 0.2907, 0.3421, 0.6084], ["H", "2i", 0.3476, 0.4794, 0.3681], ["H", "2i", 0.375, -0.0431, 0.8528], ["H", "2i", 0.3739, 0.2994, 0.7859], ["H", "2i", 0.4156, 0.7921, 0.3378], ["H", "2i", 0.4234, 0.5654, 0.7745], ["H", "2i", 0.503, 0.8479, 0.5443], ["O", "2i", 0.2901, 0.0028, 0.5351], ["O", "2i", 0.4352, 0.7247, 0.5871], ["N", "2i", 0.1084, 0.563, 0.3501]], "relaxed_in": "r²SCAN+rVV10", "starting_structure": "a measured one from the Crystallography Open Database"}, "values": {"filled_shells": {"C 2p": {"electrons_per_atom": 2.8, "centre_eV": -5.25, "lower_mark_eV": -9.5, "upper_mark_eV": -1.6}, "H 1s": {"electrons_per_atom": 0.7, "centre_eV": -5.79, "lower_mark_eV": -10.2, "upper_mark_eV": -3.3}, "O 2p": {"electrons_per_atom": 4.7, "centre_eV": -3.99, "lower_mark_eV": -8.6, "upper_mark_eV": -0.4}, "N 2p": {"electrons_per_atom": 3.1, "centre_eV": -6.43, "lower_mark_eV": -11.0, "upper_mark_eV": -1.7}}, "shares_within_0.3_eV_of_the_valence_band_top_percent": {"C 2p": 45, "O 2p": 41, "N 2p": 11, "H 1s": 1, "the rest": 3}, "shares_within_0.3_eV_of_the_conduction_band_bottom_percent": {"C 2p": 76, "N 2p": 7, "O 2p": 6, "H 1s": 4, "the rest": 7}, "shares_of_the_highest_filled_state_percent": {"C 2p": 44, "O 2p": 44, "N 2p": 8, "H 1s": 1, "the rest": 2}, "shares_of_the_lowest_empty_state_percent": {"C 2p": 70, "N 2p": 11, "O 2p": 8, "H 1s": 5, "the rest": 6}}, "ground_state": {"method": "r²SCAN+rVV10", "program": "our DFT code", "energy_above_hull_meV_per_atom": 147, "magnetic_order": "none"}, "notes_on_the_results": {"notes": ["What a shell has below the lowest energy that is counted, as in the 2s bands of N, O and F, is left out, so its count can be short. That limit may run through a band here, so the marks and centres of H 1s and N 2p may depend on it.", "The remaining notes are on the crystal's structure and ground state.", "Its volume ends 6% smaller than in the measured structure from which it began. The calculation leaves out thermal and zero-point expansion."]}, "run_times": {"this_property": ["Our DFT code, r²SCAN+rVV10 single point with density of states (70 atoms, 48 k-points, 405-point k-mesh for the density of states): 4.7 min on 16 vCPUs (AMD EPYC)."]}}